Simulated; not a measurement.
{"formula": "Y3Ni2Zn", "space_group": "P4/mmm", "property": "relaxed structure and formation energy", "method": {"name": "r²SCAN", "program": "dft", "known_error": "On alloys and other crystals with few anions or none in our tests, it missed measured formation enthalpies by 0.05 eV per atom and volumes by 1.5% on average. Its competing phases and elements may have used any of our builds. Put on one zero, their energies agreed within 0.13 meV per atom in nine of ten, but about one magnetic run in fifty ended in another state."}, "notes": ["A learned potential took the relaxation's first steps, and DFT finished it. No distortion of lower symmetry was looked for, except any that an order of spins or orbitals brings, so the crystal may be unstable against one.", "The hull is built from a list of measured and predicted phases of these elements, in the same method. Most of those were relaxed by a learned potential and then loosely by DFT, which in a few left the potential's cell as it was.", "In our tests the cohesive energies of 22 transition metals missed by 0.4 eV per atom on average, and a compound carries its elements' errors in proportion.", "The states at the Fermi level are averaged over about 0.1 eV.", "A label such as Y1 counts that element's sites, in the structure's order.", "The formation energy is relative to hcp Y (ferromagnetic in r²SCAN, unlike the real metal; the moments lower that metal by about 40 meV per Y atom), ferromagnetic fcc Ni and hcp Zn.", "Our list of phases has no other structure of this formula, so none was compared."], "values": {"formation_energy_eV_per_atom": -0.336, "energy_above_hull_meV_per_atom": 42, "cohesive_energy_eV_per_atom": 4.19, "band_gap_eV": 0.0, "states_at_fermi_level_per_eV_per_atom": 0.69, "unenhanced_sommerfeld_coefficient_mJ_per_K2_per_mol_of_atoms": 1.63, "density_g_per_cm3": 6.15, "volume_Å3_per_atom": 20.23, "magnetic_order": "none", "dimensions_of_bonding": 3, "is_polar": false, "nearest_neighbours_Å": {"Y–Ni": 2.92, "Y–Zn": 3.06}, "neighbours": {"Y1": "8 Ni at 2.95 Å and 6 Y (2 at 3.29 and 4 at 3.43 Å)", "Y2": "4 Ni at 2.92 Å, 4 Zn at 3.06 Å and 5 Y (1 at 3.29 and 4 at 3.43 Å)", "Ni": "8 Y (4 at 2.92 and 4 at 2.95 Å) and 5 Ni (1 at 3.35 and 4 at 3.43 Å)", "Zn": "8 Y at 3.06 Å"}, "shortest_distances_of_other_pairs_Å": {"Zn–Zn": 3.43, "Ni–Zn": 3.48}, "lowest_mixture_of_other_formulas": [{"formula": "YNi", "space_group": "Pnma", "share_of_atoms": 0.667, "formation_energy_eV_per_atom": -0.374, "structure_is_from": "the Materials Project"}, {"formula": "YZn", "space_group": "Pm-3m", "share_of_atoms": 0.333, "formation_energy_eV_per_atom": -0.385, "structure_is_from": "the Materials Project"}], "energy_above_that_mixture_meV_per_atom": 42}, "structure": {"cell": {"a": 3.432, "c": 10.305}, "sites": [["Y", "1a", 0, 0, 0], ["Y", "2g", 0, 0, 0.3196], ["Ni", "2h", 0.5, 0.5, 0.1627], ["Zn", "1d", 0.5, 0.5, 0.5]], "relaxed_in": "r²SCAN", "before_relaxation": {"source": "a calculated one from the Alexandria database", "space_group": "P4/mmm", "cell": {"a": 3.465, "c": 10.294}, "sites": [["Y", "1a", 0, 0, 0], ["Y", "2g", 0, 0, 0.3207], ["Ni", "2h", 0.5, 0.5, 0.1637], ["Zn", "1d", 0.5, 0.5, 0.5]]}}, "notes_on_the_results": {"notes": ["No lower state came from starting with parallel or opposed spins. The first, coarse run had moments, which died in the relaxation."]}, "run_times": {"relaxation_and_ground_state": ["The learned potential PET-OMat, first guess at the structure, which DFT may not use (6 atoms): 12 s on 4 vCPUs (AMD EPYC).", "r²SCAN single point, 11 runs: from 8 s (6 atoms, 256 k-points, light settings) to 29 s (12 atoms, 128 k-points, spin-polarised, light settings) on 4 vCPUs (AMD EPYC), summing to 3.4 min.", "r²SCAN relaxation, 3 runs (6 atoms, 4 steps): from 7 s to 11 s (both of those: 324 k-points, spin-polarised) on 16 vCPUs (AMD EPYC), summing to 28 s.", "r²SCAN single point with band energies (6 atoms, 384 k-points, bands at 196 k-points): 15 s on 4 vCPUs (AMD EPYC).", "Together these used 23 vCPU-minutes."]}}